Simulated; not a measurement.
{"formula": "Y2Co3", "space_group": "Immm", "property": "Bader charges", "method": {"name": "r²SCAN, with Bader's analysis of the density", "program": "our DFT code", "known_error": "In our tests on over 100 crystals, our DFT code's and VASP's mean charges of an element differed by 0.01 e in the median, and by about 0.3 e at most, in perchlorates, where our DFT code's match a calculation with all the electrons."}, "notes": ["Sites are numbered by element in the order of the structure's list, and are given only where an element's atoms differ by 0.05 e or more.", "A Bader charge is not an oxidation state: in a salt it's usually smaller, and in an alloy it also counts how the atoms share the space.", "Our own script averages the atoms' charges, and gives any maximum of the density on a bond between two like atoms of a non-metal or metalloid to those atoms.", "Electrons between the atoms, as in an electride, count as an atom's unless the density has a maximum there.", "The remaining notes are on the crystal's structure and ground state.", "r²SCAN can give a metal moments that are too large, or that the real one lacks, and can choose the wrong order."], "values": {"mean_charges_e": {"Y": 1.48, "Co": -0.99}, "charges_of_unlike_sites_e": {"Co1": -0.83, "Co2": -1.07}, "mean_basin_volumes_Å3": {"Y": 16.2, "Co": 19.1}}, "structure": {"cell": {"a": 4.221, "b": 4.833, "c": 8.778}, "sites": [["Y", "4i", 0, 0, 0.3091], ["Co", "2b", 0, 0.5, 0.5], ["Co", "4g", 0, 0.2539, 0]], "relaxed_in": "r²SCAN", "starting_structure": "a calculated one from the Alexandria database"}, "ground_state": {"method": "r²SCAN", "program": "our DFT code", "energy_above_hull_meV_per_atom": 0, "magnetic_order": "antiferromagnetic"}, "run_times": {"this_property": ["Our DFT code, r²SCAN single point with Bader charges (10 atoms, 480 k-points, spin-polarised): 34 s on 16 vCPUs (Intel Xeon)."]}}